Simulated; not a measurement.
{"formula": "SiSeS", "space_group": "Cmmm", "property": "point defect", "of": {"defect": "Fe on Si's site"}, "method": {"name": "r²SCAN+rVV10 supercell at one k-point, searched from several starting structures in PBEsol, corrected for its size, and set against HSE06's band edges", "program": "VASP 6.6.1, with our DFT code for the band edges and the permittivity, and pydefect 0.10.1 for the correction", "known_error": "Twenty-nine levels of Ti to Cu, nearly all in tetrahedral semiconductors, were 0.2 eV from measured ones on average, but both in gaps of over 3.5 eV were 0.8 too high; formation energies were 0.5 eV off for Schottky and Frenkel pairs, nearly all in halides, and a like calculation of neutral oxygen vacancies was 0.8 eV off."}, "notes": ["Charges from +2 to −4 were calculated, in a supercell of 48 atoms whose images lie 11.0 Å apart. There, at one mean-value k-point, away from Γ, VASP relaxed 35 defect structures with PBEsol, and then, with r²SCAN+rVV10, the best at each charge that the defect held. A relaxation stops, often at its first step in the second functional, once it is predicted to gain under 4 meV more in the first or 8 meV in the second, and that gain is counted. One that runs out of steps may have up to 50 meV left. The size correction (after Kumagai and Oba) uses a static permittivity of 3.8 to 8.2 by axis.", "The remaining notes are on the crystal's structure and ground state.", "The gap in r²SCAN+rVV10 is typically 20 to 30% too narrow, by our tests."], "caution": "Some of these results are doubtful; see the notes after them.", "structure": {"cell": {"a": 9.968, "b": 8.499, "c": 3.508}, "sites": [["Si", "4g", 0.139, 0, 0], ["Se", "4h", 0.2869, 0, 0.5], ["S", "4i", 0, 0.1907, 0]], "relaxed_in": "r²SCAN+rVV10", "starting_structure": "a calculated one from the Alexandria database"}, "values": {"host_band_gap_eV": 3.04, "stable_charges": [1, 0, -1, -2], "further_charges_may_be_stable": true, "transition_levels": [{"charges": "+1/0", "above_valence_band_eV": 0.09, "below_conduction_band_eV": 2.95}, {"charges": "0/-1", "above_valence_band_eV": 1.06, "below_conduction_band_eV": 1.98}, {"charges": "-1/-2", "above_valence_band_eV": 2.97, "below_conduction_band_eV": 0.07}], "formation_energy_with_fermi_level_at_valence_band_top_eV": {"+2": 1.75, "+1": 1.21, "0": 1.3, "-1": 2.37, "-2": 5.34}, "formation_energy_with_fermi_level_in_mid_gap_eV": 0.85, "growth_for_these_energies": {"favours_the_defect": "most", "chemical_potentials_from_elements_at_0_K_eV": {"Fe": -0.67, "Si": -1.16}, "in_equilibrium_with": ["the phases into which the crystal would decompose, in its place", "solid SiSe₂ (structure by analogy)", "solid FeSe₂ from the Materials Project"]}, "unpaired_electrons": {"+1": 1, "0": 4, "-1": 5, "-2": 4}, "capture_of_a_carrier": {"charge_before": 0, "captures": "electron", "zero_phonon_line_eV": 1.98, "relaxation_energy_eV": 0.4, "mean_phonon_energy_meV": 36, "huang_rhys_factor": 11.2, "classical_barrier_to_nonradiative_capture_eV": 1.54, "emission_peak_if_radiative_eV": 1.57, "emission_width_at_300_K_eV": 0.36}}, "ground_state": {"method": "r²SCAN+rVV10", "program": "our DFT code", "energy_above_hull_meV_per_atom": 16, "magnetic_order": "none"}, "notes_on_the_results": {"notes": ["Aligned by the mean electrostatic potential, HSE06's valence-band top lies 0.42 eV below r²SCAN+rVV10's, and its conduction-band bottom 0.21 eV above r²SCAN+rVV10's, whose gap is 2.41 eV with the supercell's settings. Unless it is said below, a deep level stays put while those edges move, so its depth changes by that edge's shift.", "At a charge of −2, with four unpaired electrons and 91% of the atoms' spin on one Fe, it has 2 S at 2.30 Å, 2 Se at 2.42 Å and 1 Si at 2.71 Å, where Si had 2 S at 2.13 Å, 2 Se at 2.29 Å and 1 Si at 2.77 Å. At a charge of −1, with five unpaired electrons and 83% of the atoms' spin on one Fe, it has 2 S at 2.26 Å and 2 Se at 2.40 Å, where Si had 2 S at 2.13 Å and 2 Se at 2.29 Å. At a charge of 0, with four unpaired electrons and 89% of the atoms' spin on one Fe, it has 2 S at 2.19 Å and 2 Se at 2.35 Å, where Si had 2 S at 2.13 Å and 2 Se at 2.29 Å. At a charge of +1, with one unpaired electron and 73% of the atoms' spin on one Fe, it has 2 S at 2.10 Å and 2 Se at 2.25 Å, where Si had 2 S at 2.13 Å and 2 Se at 2.29 Å.", "These energies put the crystal 16 meV per atom above its competing phases of other formulas, which is within the functional's error, so it is taken as level with them, which narrows the chemical potentials' range or fixes them.", "At a charge of 0 the defect can capture an electron from the conduction-band bottom, which frees 1.98 eV. The atoms then move, by 4.8 amu^½ Å in mass-weighted distance, and give 0.40 eV to phonons, so the emission peaks at 1.57 eV. Of that relaxation, 0.07 eV is the correction for the cell's size, mostly for the ions' polarisation beyond it. The motion and its forces are only those within the cell. By the forces that set off that motion, the phonons' mean energy is 36 meV, and so the Huang–Rhys factor is 11. That makes the band 0.28 eV wide at half its height in the cold, and 0.36 eV at 300 K. The two states' parabolas cross 1.5 eV up, which is the classical barrier to capture without light. Any error in HSE06's gap passes into these energies. Stiff modes rule the phonons' mean energy, so the Huang–Rhys factor is a lower bound. This isn't the light of a transition within Fe's own d or f shells, which wasn't calculated. In our tests in GaN, this method's emission peaks were 0.15 to 0.9 eV too low.", "At a charge of −4 at least one starting structure didn't settle, or rearranged the whole cell, and is left out. Where Fe has a partly filled d or f shell, its levels are less sure, since r²SCAN misplaces such a shell. At a charge of +2 a state with two unpaired electrons lay lowest in PBEsol, but had some of its charge in a band. So the one that was kept, with no unpaired electrons, may be an excited state, and that charge more stable than it seems. That near the conduction-band bottom, and at so high a charge, (−1/−2) may not lie in the gap at all, given the error of the correction for the cell's size.", "With the Fermi level at the valence-band top, the formation energy is 13.62 eV at a charge of −4. By these runs that charge is never stable, and in a larger cell the defect may not keep it.", "With the Fermi level less than 0.67 eV below the conduction-band bottom its energy is below zero, so it would form until it had pushed the Fermi level back.", "At a charge of +2, where it isn't stable, the last carriers may be the band's own, which only so small a cell holds near the defect. The level (+1/0) lies inside r²SCAN's own valence band, and would leave the gap if it moved with that edge to HSE06's. The level (−1/−2) lies inside r²SCAN's own conduction band, and would leave the gap if it moved with that edge to HSE06's. The level (+1/0) lies so near the valence-band top that the charge +1 may not be stable. Only the nearest neighbours are listed, so longer bonds may be left out. HSE06 often makes so wide a gap too narrow, by a few tenths of an eV or, in the widest, by over 2 eV, so levels may lie further from one edge or both than is given, and one just inside the true gap may be missed. The edges' error also passes into the formation energies of charged states, and of those with a shallow or localised carrier."]}, "run_times": {"this_property": ["Our DFT code, r²SCAN single point, 2 runs (6 atoms): 6 s (64 k-points) and 10 s (288 k-points) on 4 vCPUs (AMD EPYC).", "Our DFT code, r²SCAN single point with band energies, 2 runs (6 atoms, 64 k-points): 6 s (bands at 11 k-points) and 10 s (bands at 95 k-points) on 4 vCPUs (AMD EPYC).", "Our DFT code, HSE06 single point with band energies (6 atoms, 64 k-points, bands at 2 k-points): 22 s on 16 vCPUs (Intel Xeon).", "Our DFT code, r²SCAN single point with band energies (6 atoms, 128 k-points, bands at 4 k-points): 6 s on 4 vCPUs (Intel Xeon).", "Our DFT code, r²SCAN DFPT Γ-point phonons, permittivity and Born charges with their ground state (6 atoms, 96 k-points, 324-point k-mesh for the density and further k-points of its own for the field's response): 41 s on 16 vCPUs (Intel Xeon).", "pydefect, finite-size charge corrections, 39 runs: 1 to 3 s each on 4 vCPUs (AMD EPYC), summing to 87 s.", "Its runs, timed or not, include those on the perfect crystal, and any on an element, but not those behind its hull of competing phases."]}}